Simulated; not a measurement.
{"property": "adsorption energy", "adsorbate": "W(CO)6", "adsorbate_name": "hexacarbonyltungsten", "adsorbate_formula": "C6O6W", "surface": "bare Mo(110)", "series": ["Adsorption of the metal carbonyls on bare Mo(110), changing the metal", "Adsorption of compounds of W on bare Mo(110), changing the ligands", "Adsorption of W(CO)6 on the close-packed faces of bare metals, changing the metal", "Adsorption of W(CO)6 on the metals, nitrides and oxides that meet in selective deposition, changing the surface"], "definition": "The energy of the slab with one adsorbate, less those of the relaxed clean slab and the free adsorbate, so that a negative one means binding. It has no zero-point, thermal or spin–orbit term.", "method": "Plane-wave PAW DFT, with a dipole correction and Gaussian smearing of 0.2 eV, extrapolated to none. r²SCAN+rVV10 relaxed the slabs at a cutoff of 570 eV with a Γ-centred 3×3 mesh. rev-vdW-DF2 and vdW-DF2 each relaxed the lowest structure and its references again, with no search of its own (so a looser form may be lower in it) and with the slab scaled to its own lattice, at 510 eV (570 for vdW-DF2). The free adsorbate is in a box, at Γ with 0.01 eV of smearing, relaxed from a conformer that the learned potential OrbMol chose. The DFT code's cutoffs are the middle of a smooth edge, and its single points have its search for lower electronic states. The slab's runs have no spin, and that with the adsorbate was tested for a magnetic state.", "slab": "The slab was cut from the bulk crystal, with 4 atomic layers. The lowest 2 are held at the bulk's places. Its cell has 64 Mo, and one adsorbate on one side, which is 0.89 per nm².", "search": "The learned potential PET-MAD with D3 and another learned potential proposed poses from 240 starts and 64 further moves. DFT took a few steps in 10 trials, and went on to relax 5. The search was for the whole molecule, and didn't look for its reactions, whose products may lie much lower. Starts were put in contact, so a barrier may lie between the gas and a structure here.", "known_errors": "Against 16 measured energies of NH₃ and small organic molecules on Cu, Ag, Au and Pt, r²SCAN+rVV10 failed our check. It missed them by 0.22 eV on average (31% of their mean), always binding too strongly, and changes between like cases by 0.22 eV (42%). The other methods' errors in the energies were 11% in rev-vdW-DF2, 34% in vdW-DF2 and 55% in RPBE (4 cases). None of those adsorbates had W. Against the RPA on its own structures, on Cu, Ru, Mo and TiN, r²SCAN+rVV10 bound molecules more strongly by 0.42 eV on average (44%, in 38 cases), and atoms and radicals by 0.45 eV (12%, in 17). rev-vdW-DF2 did so by 21% and 13%. In 70 random cases, two searches that were at least as thorough as this one differed by over 0.05 eV in five (by up to 1.2 eV, or about 50%), and in a sixth only one of them found a minimum with the molecule whole. So a lower structure is missed in a few per cent or more. In 25 cases, 1.3 to 2 times the area moved the energy by 0.02 eV on average (1%), and 0.19 at most. On ten metallic faces two more held layers moved CO's and O's energies by 0.06 eV on average (2%), and by 0.13 at most.", "doubts": ["Some of these results are doubtful; see the notes after them."], "adsorption_energy_eV": {"r²SCAN+rVV10": -5.32, "rev-vdW-DF2": -4.75, "vdW-DF2": -2.16}, "agreement": "The 3 functionals agree on the sign. They span 3.16 eV, or 59% of r²SCAN+rVV10's value.", "in_r²SCAN+rVV10": {"geometry": {"about": "A bond here is a distance within 0.4 Å of the sum of two covalent radii, or 0.3 Å with H.", "binding": "Its W is bonded to 1 Mo of the surface; 3 of its C are each bonded to 3 Mo of the surface; 2 of its O are each bonded to 2 Mo of the surface; 1 of its O is bonded to 1 Mo of the surface.", "bonds_to_the_surface": {"adsorbate W (which had bonds to 6 C) to surface Mo": {"ang": [2.69], "bond_index_ICOBI": [0.4]}, "adsorbate C (which had bonds to 1 O and 1 W) to surface Mo": {"ang": [2.02, 2.06, 2.08, 2.21, 2.25, 2.26, 2.3, 2.41, 2.6], "bond_index_ICOBI": [0.78, 0.72, 0.65, 0.5, 0.32, 0.44, 0.28, 0.19, 0.23]}, "adsorbate O (which had bonds to 1 C) to surface Mo": {"ang": [2.12, 2.12, 2.15, 2.29, 2.37], "bond_index_ICOBI": [0.38, 0.36, 0.37, 0.3, 0.26]}}, "height_of_its_lowest_C_over_the_outermost_Mo_ang": 1.32, "its_most_changed_bonds_free_and_adsorbed_ang": {"W–C": [[2.048, 2.456], [2.048, 2.295], [2.048, 2.226], [2.048, 2.008]], "C–O": [[1.142, 1.362], [1.142, 1.354], [1.142, 1.26], [1.142, 1.144]]}, "largest_move_in_the_slab_but_for_H_ang": {"Mo": 0.19}, "shortest_distance_to_its_periodic_images_ang": 4.61}, "parts_of_the_energy_eV": {"straining_the_slab": 0.77, "straining_the_adsorbate": 6.44, "between_its_periodic_images_without_the_slab": -0.01, "joining_the_two_in_those_shapes": -12.52}, "rVV10's_term_within_the_whole_eV": -1.04, "bader_charges_e": {"net_on_the_adsorbate's_atoms": -3.18, "at_its_closest_bonds_before_and_after": {"adsorbate W (which had bonds to 6 C)": [1.63, 1.4], "adsorbate O (which had bonds to 1 C)": [-1.17, -1.12], "adsorbate C (which had bonds to 1 O and 1 W)": [0.9, -0.26], "surface Mo": [-0.07, 0.49]}}, "dipole_of_the_free_adsorbate_debye": 0.0, "work_function_clean_and_covered_eV": [4.74, 5.03], "d_band_centre_of_the_clean_site_from_the_fermi_level_eV": {"Mo": -0.22}, "other_relaxed_structures": [{"binding": "Its W is bonded to 1 Mo of the surface; 3 of its C are each bonded to 3 Mo of the surface; 3 of its O are each bonded to 2 Mo of the surface.", "closest_bonds": ["adsorbate W (which had bonds to 6 C) to surface Mo, 2.66 Å", "adsorbate C (which had bonds to 1 O and 1 W) to surface Mo, 2.04 Å"], "energy_from_the_same_zero_eV": -5.29}, {"binding": "Its W is bonded to 1 Mo of the surface; 3 of its C are each bonded to 3 Mo of the surface; 2 of its O are each bonded to 2 Mo of the surface; 1 of its O is bonded to 3 Mo of the surface.", "closest_bonds": ["adsorbate W (which had bonds to 6 C) to surface Mo, 2.67 Å", "adsorbate C (which had bonds to 1 O and 1 W) to surface Mo, 2.02 Å"], "energy_from_the_same_zero_eV": -5.29}, {"binding": "2 of its C are each bonded to 3 Mo of the surface; 1 of its C is bonded to 2 Mo of the surface; 2 of its O are each bonded to 1 Mo of the surface; 1 of its O is bonded to 2 Mo of the surface.", "closest_bonds": ["adsorbate C (which had bonds to 1 O and 1 W) to surface Mo, 2.08 Å", "adsorbate C (which had bonds to 1 O and 1 W) to surface Mo, 2.15 Å"], "energy_from_the_same_zero_eV": -4.92}], "structure": {"about": "In Å, from the slab's nearest atom, with z along the outward normal.", "cell_ang": [[10.891, 0.0, 0.0], [-3.63, 10.268, 0.0], [0.0, 0.0, 28.0]], "adsorbate": ["W -2.13 1.15 2.28", "C -2.75 -0.35 3.49", "O -3.13 -1.20 4.17", "C -0.38 1.26 3.30", "O 0.60 1.35 3.89", "C -3.12 2.35 3.55", "O -3.69 3.05 4.25", "C -1.21 -0.92 1.34", "O -0.79 -2.16 1.75", "C -4.21 1.10 1.32", "O -5.50 1.04 1.72", "C -1.71 3.25 1.67", "O -1.72 4.41 2.16"], "nearest_atoms_of_the_slab": ["Mo 0.00 0.00 0.00", "Mo -3.58 2.54 0.00", "Mo -0.86 2.46 -0.06", "Mo -1.93 -2.68 0.04", "Mo -5.48 -0.21 0.00", "Mo -1.92 5.09 0.13", "Mo -2.85 -0.19 0.06", "Mo -6.40 2.41 0.11", "Mo 0.83 -2.72 0.12", "Mo -8.25 -0.13 -0.04", "Mo 0.90 5.01 -0.08", "Mo -4.57 1.15 -2.16", "Mo -0.96 -1.41 -2.16", "Mo -0.96 -5.28 -0.04"]}}, "as_the_other_functionals_relaxed_it": {"rev-vdW-DF2": {"lattice_longer_by_percent": 0.1, "bond_from_its_W_to_Mo_ang": 2.71}, "vdW-DF2": {"lattice_longer_by_percent": 2.7, "binding": "Its W is bonded to 1 Mo of the surface; 2 of its C are each bonded to 3 Mo of the surface; 1 of its C is bonded to 2 Mo of the surface; 2 of its O are each bonded to 2 Mo of the surface; 1 of its O is bonded to 1 Mo of the surface.", "bond_from_its_W_to_Mo_ang": 2.8}}, "orbital_levels_from_the_vacuum_eV": {"about": "An empty level within 1.2 eV of the vacuum is left out.", "r²SCAN+rVV10": {"free_adsorbate": {"highest_filled": -6.6, "lowest_empty": -2.74}}}, "notes_on_the_results": {"doubts": ["It counts as whole, but has 1 W–C bond stretched by over 18%, and so has gone part of the way to a reaction."]}, "runs_below": "They are those on the slab with its adsorbate, and any that ran out of memory. The references' had like inputs, and are left out with their warnings. The first steps were stopped after six on purpose, which the DFT code can call a failure.", "run_times": ["relaxations with a learned potential, and not DFT (77 atoms): 45 s on one shared H100.", "search for poses with the learned potential PET-MAD-S 1.6.0 and D3 (77 atoms): 1,135 s on 16 vCPUs (AMD EPYC).", "r²SCAN+rVV10 first steps from several poses in the DFT code, 3 runs (77 atoms): 1,135 to 2,139 s each on 8 vCPUs (AMD EPYC, Intel Xeon).", "r²SCAN+rVV10 relaxation, 5 runs (77 atoms): 623 to 1,481 s each on 8 vCPUs (AMD EPYC).", "r²SCAN+rVV10 single point (77 atoms): 1,857 s on 16 vCPUs (AMD EPYC).", "r²SCAN+rVV10 single point, 3 runs (77 atoms): 545 to 612 s each on 8 vCPUs (AMD EPYC, Intel Xeon).", "run in the DFT code that needed more memory: 310 s on 8 vCPUs (AMD EPYC).", "rev-vdW-DF2 relaxation (77 atoms): 846 s on 8 vCPUs (AMD EPYC).", "rev-vdW-DF2 single point (77 atoms): 140 s on 8 vCPUs (AMD EPYC).", "vdW-DF2 relaxation (77 atoms): 561 s on 8 vCPUs (AMD EPYC).", "vdW-DF2 single point (77 atoms): 114 s on 16 vCPUs (AMD EPYC)."]}